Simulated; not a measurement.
{"formula": "HoErCBr2", "space_group": "P3m1", "property": "refractive index and optical absorption", "method": {"name": "r²SCAN+rVV10 by independent particles, moved to HSE06's gap, without excitons, local fields, phonons or spin–orbit coupling", "program": "our DFT code", "known_error": "We have no test with 4f electrons held in the core, and in our tests on 54 other crystals with direct gaps over 1.2 eV, it missed the refractive index measured below the gap by 3% on average."}, "notes": ["Local fields would lower the index and the absorption most for light polarised perpendicular to its layers. In our tests on four layered semiconductors, that index less the one within the layers was 0.2 to 0.6 too high, so a large birefringence may be half the real one, and a small one many times too small or of the wrong sign. The 4f electrons of Ho and Er are held in the core, so every transition from or to them is missing, and the real crystal can absorb light below these onsets.", "The onsets share the error of HSE06's gap. In our tests on six semiconductors with 4f electrons in the core, HSE06's gap was narrower than the measured one, mostly an edge of absorption, by 0.35 eV on average and by up to 0.6.", "The remaining notes are on the crystal's structure and ground state.", "Ho and Er are calculated as trivalent, with their 4f electrons held in the core, so those moments and levels are left out. Their PAW files are pslibrary's, regenerated with an added f projector that was set by agreement with VASP."], "caution": "The crystal's structure or ground state is in some doubt; see the notes after the results.", "structure": {"cell": {"a": 3.704, "c": 9.667}, "sites": [["Ho", "1a", 0, 0, 0], ["Er", "1b", "1/3", "2/3", 0.2713], ["C", "1c", "2/3", "1/3", 0.1363], ["Br", "1a", 0, 0, 0.4677], ["Br", "1b", "1/3", "2/3", 0.8018]], "relaxed_in": "r²SCAN+rVV10", "starting_structure": "a calculated one from the Open Quantum Materials Database"}, "values": {"refractive_index_at_long_wavelengths": 2.61, "electronic_permittivity": 6.83, "refractive_index_at_589_nm": 2.52, "refractive_index_at_589_nm_by_polarisation": {"across c": 2.53, "along c": 2.62}, "birefringence_at_long_wavelengths": 0.313, "birefringence_at_589_nm": 0.092, "abbe_number": null, "onset_of_direct_absorption_at_1_per_μm_eV": 1.63, "onset_above_band_gap_eV": 0.11, "onset_of_direct_absorption_at_10_per_μm_eV": 1.66, "direct_absorption_at_589_nm_per_μm": 19, "efficiency_of_an_ideal_solar_cell_0.5_μm_thick_by_direct_absorption_percent": 27.5}, "ground_state": {"method": "r²SCAN+rVV10", "program": "our DFT code", "energy_above_hull_meV_per_atom": 0, "magnetic_order_without_4f_moments": "none"}, "notes_on_the_results": {"notes": ["Every transition is moved up by 0.47 eV, which makes the least direct gap 1.63 eV, as in HSE06. The band gap in HSE06 is 1.51 eV, and without phonons nothing is absorbed between the two.", "The transition across r²SCAN+rVV10's least direct gap, at M, is allowed: its Kane energy 2|p|²/m is 1.16 eV, as a mean over polarisations (1.7 across c and 0.00 along c).", "Some polarisation reaches 1 per μm at 1.63 eV, and at 1.85 eV all of them do, a spread of 0.23 eV. By axis, it is first reached at 1.63 eV across c and 1.85 eV along c.", "Up to 9 eV, the mean ε₂, smoothed by 0.1 eV, has peaks of 5.6 at 1.8 eV, 4.0 at 3.2 eV, 5.5 at 6.2 eV and 8.3 at 7.9 eV.", "Light of 589 nm lies above the direct gap, so the index there is the real part of a complex one, which we haven't tested and which can change fast with the wavelength. The mean index doesn't rise from 656 nm to 486, where it is 2.83 and 2.36, so it has no Abbe number.", "Sunlight (AM1.5G) offers 28.6 mA/cm² above the band gap of 1.51 eV, of which a film 500 nm thick on a mirror, with no reflection at its front, absorbs 24.6 by direct transitions. With only the radiative loss of a perfect absorber with that gap, a film's efficiency would be 27.5%.", "The remaining notes are on the crystal's structure and ground state.", "At its size, the gap in r²SCAN+rVV10 is typically 20 to 40% too narrow, by our tests, and can be under half the real one."]}, "run_times": {"this_property": ["Our DFT code, HSE06 single point with band energies (5 atoms, 144 k-points, bands at 4 k-points): 72 s on 16 vCPUs (Intel Xeon).", "Our DFT code, r²SCAN+rVV10 single point with independent-particle optics (5 atoms, 144 k-points, 53 bands, k·p interpolation between the k-points): 34 s on 4 vCPUs (Intel Xeon).", "Our DFT code, r²SCAN+rVV10 single point with independent-particle optics (5 atoms, 144 k-points, 1 k-point for the optics, 19 empty bands): 30 s on 4 vCPUs (Intel Xeon).", "Together these used 23 vCPU-minutes."]}}